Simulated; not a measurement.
{"formula": "Zr2TiGa2", "space_group": "P4/mbm", "property": "plasma frequency and Fermi velocity", "method": {"name": "r²SCAN", "program": "The DFT code and BoltzTraP2 26.3.1", "known_error": "In our tests on 28 metals, its plasma frequencies missed the measured ones by 13% in the median and were mostly too high, most of all in the magnets Fe and FeSn, at 1.7 and 2.6 times the measured."}, "notes": ["BoltzTraP2 interpolated the bands from 2380 irreducible k-points. The sums over the Fermi surface are at 300 K, without spin–orbit coupling. The plasma frequency is Drude's, unscreened. All electrons are taken to have one mean free path λ, which isn't calculated. Correlations that make electrons heavier are left out.", "These are the figures of the magnetic order that is given, and can change much with that order.", "The remaining notes are on the crystal's structure and ground state.", "r²SCAN can give a metal moments that are too large, or that the real one lacks, and can choose the wrong order."], "structure": {"cell": {"a": 7.088, "c": 3.784}, "sites": [["Zr", "4g", 0.1769, 0.6769, 0], ["Ti", "2b", 0, 0, 0.5], ["Ga", "4h", 0.3755, 0.8755, 0.5]], "relaxed_in": "r²SCAN", "starting_structure": "a calculated one from the Alexandria database"}, "values": {"plasma_frequency_eV": 2.1, "rms_fermi_velocity_1e5_m_per_s": 2.14, "resistivity_times_mean_free_path_1e-16_ohm_m2": 26.3, "lowest_plasma_frequency_eV": 1.67, "highest_plasma_frequency_eV": 2.29, "resistivity_times_mean_free_path_along_best_axis_1e-16_ohm_m2": 22.1, "resistivity_times_mean_free_path_along_worst_axis_1e-16_ohm_m2": 42.6}, "ground_state": {"method": "r²SCAN", "program": "dft", "energy_above_hull_meV_per_atom": 4, "magnetic_order": "antiferromagnetic"}, "notes_on_the_results": {"notes": ["The plasma frequency is 2.29 eV in the ab plane and 1.67 along c, with a root mean square of 2.10. On their own k-mesh, these sums have 0.70 states per eV and atom at the Fermi level.", "The resistivity times λ is 22.1 × 10⁻¹⁶ Ω m² in the ab plane and 42.6 along c, with a harmonic mean of 26.3."]}, "run_times": {"this_property": ["r²SCAN single point with band energies, 15 runs (20 atoms, 250 k-points, spin-polarised): from 33 s (bands at 30 k-points) to 2.4 min (bands at 595 k-points) on 16 vCPUs (AMD EPYC), summing to 22 min.", "BoltzTraP2, band interpolation and Boltzmann transport, 6 runs (20 atoms): from 4 s (22 bands, 70 irreducible k-points) to 63 s (24 bands, 2,380 irreducible k-points) on 4 vCPUs (AMD EPYC), summing to 94 s.", "Together these used 6.0 vCPU-hours."]}}